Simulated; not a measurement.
{"formula": "Rb3K2OsO6", "space_group": "C2/m", "property": "Bader charges", "method": {"name": "r²SCAN, with Bader's analysis of the density", "program": "our DFT code", "known_error": "In our tests on over 100 crystals, our DFT code's and VASP's mean charges of an element differed by 0.01 e in the median, and by about 0.3 e at most, in perchlorates, where our DFT code's match a calculation with all the electrons."}, "notes": ["A Bader charge is not an oxidation state: in a salt it's usually smaller, and in an alloy it also counts how the atoms share the space.", "Our own script averages the atoms' charges, and gives any maximum of the density on a bond between two like atoms of a non-metal or metalloid to those atoms.", "The values leave out spin–orbit coupling.", "The remaining notes are on the crystal's structure and ground state.", "The magnetic orders were compared without spin–orbit coupling, which is strong on Os, and can change which is lowest.", "r²SCAN can choose the wrong magnetic order, or give one to a crystal that really has none."], "caution": "The crystal's structure or ground state is in some doubt; see the notes after the results.", "values": {"mean_charges_e": {"Rb": 0.83, "K": 0.83, "Os": 2.72, "O": -1.15}, "mean_basin_volumes_Å3": {"Rb": 24.8, "K": 18.7, "Os": 9.8, "O": 15.2}}, "structure": {"cell": {"a": 6.408, "b": 10.975, "c": 6.424, "beta": 109.59}, "sites": [["Rb", "2a", 0, 0, 0], ["Rb", "4g", 0, 0.3285, 0], ["K", "4h", 0, 0.1656, 0.5], ["Os", "2d", 0, 0.5, 0.5], ["O", "4i", 0.3177, 0, 0.6857], ["O", "8j", 0.1828, 0.3777, 0.6803]], "relaxed_in": "r²SCAN", "starting_structure": "a calculated one from the Alexandria database"}, "ground_state": {"method": "r²SCAN", "program": "our DFT code", "energy_above_hull_meV_per_atom": 0, "magnetic_order": "ferromagnetic", "kind_of_order_is_decided_in_this_method": false}, "notes_on_the_results": {"notes": ["The remaining notes are on the crystal's structure and ground state.", "The magnetic order is undecided, since an order that lay near or below parallel spins in rougher runs has no final run on this structure.", "A distortion to a lower symmetry strains the crystal by up to 0.5% and shifts atoms by up to 0.04 Å, which is averaged out in the structure that is given.", "Without a U, the gap in r²SCAN of a compound with moments on an open d shell can be several times too narrow."]}, "run_times": {"this_property": ["Our DFT code, r²SCAN single point with Bader charges (24 atoms, 256 k-points, spin-polarised): 2.6 min on 16 vCPUs (AMD EPYC)."]}}